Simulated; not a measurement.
{"formula": "RbBiP2S6", "space_group": "P2_1", "property": "electric field gradients and quadrupole couplings", "method": {"name": "r²SCAN+rVV10", "program": "dft", "known_error": "In our tests on 74 crystals, 83 quadrupole couplings of various elements lay typically 10% from the measured ones, and within 25% four times in five, though small ones can be far off."}, "notes": ["The gradients are for atoms at rest. Vzz is the tensor's principal value of largest size. A coupling is the size of eQVzz/h, for the isotope's tabulated quadrupole moment Q (Stone, IAEA, INDC(NDS)-0833, 2021, and for Bi arXiv:2503.19488). A site's number counts its element's sites in the structure's order. The gradients are calculated with harder PAW data than usual, which can change the gradients at elements other than Bi by about a tenth.", "Spin–orbit coupling is left out, which can move the gradients at and beside Bi. In our tests it moved some heavy elements' by next to nothing, and Bi's in Bi₂Se₃ by over half.", "The remaining notes are on the crystal's structure and ground state.", "Without spin–orbit coupling, the gap in r²SCAN+rVV10 of a compound of Pb, Bi or Po can be far wider than the real one, as it is in PbTe and Bi₂Te₃.", "With spin–orbit coupling a gap in r²SCAN+rVV10 is usually too narrow, so it needn't be nearer the real one than the gap without."], "caution": "Some of these results are doubtful; see the notes after them.", "values": {"sites": {"Rb": {"Vzz_1e21_V_per_m2": -1.67, "asymmetry": 0.45, "isotope": "87Rb", "quadrupole_coupling_size_MHz": 5.4, "highest_NQR_line_MHz": 2.79}, "Bi": {"Vzz_1e21_V_per_m2": -10.2, "asymmetry": 0.93, "Vzz_axis": "at 38° to its shortest bond (to S)", "isotope": "209Bi", "quadrupole_coupling_size_MHz": 105, "highest_NQR_line_MHz": 16.2}, "P1": {"Vzz_1e21_V_per_m2": -2.15, "asymmetry": 0.77}, "P2": {"Vzz_1e21_V_per_m2": -2.16, "asymmetry": 0.41}, "S1": {"Vzz_1e21_V_per_m2": 18.1, "asymmetry": 0.33, "isotope": "33S", "quadrupole_coupling_size_MHz": 30.4, "highest_NQR_line_MHz": 15.5}, "S2": {"Vzz_1e21_V_per_m2": 15.5, "asymmetry": 0.76, "isotope": "33S", "quadrupole_coupling_size_MHz": 26.0, "highest_NQR_line_MHz": 14.2}, "S3": {"Vzz_1e21_V_per_m2": 15.1, "asymmetry": 0.85, "isotope": "33S", "quadrupole_coupling_size_MHz": 25.3, "highest_NQR_line_MHz": 14.1}, "S4": {"Vzz_1e21_V_per_m2": 18.5, "asymmetry": 0.08, "isotope": "33S", "quadrupole_coupling_size_MHz": 31.0, "highest_NQR_line_MHz": 15.5}, "S5": {"Vzz_1e21_V_per_m2": 16.1, "asymmetry": 0.25, "isotope": "33S", "quadrupole_coupling_size_MHz": 26.9, "highest_NQR_line_MHz": 13.6}, "S6": {"Vzz_1e21_V_per_m2": 14.6, "asymmetry": 0.76, "isotope": "33S", "quadrupole_coupling_size_MHz": 24.5, "highest_NQR_line_MHz": 13.4}}}, "structure": {"cell": {"a": 6.689, "b": 7.351, "c": 10.148, "beta": 92.77}, "sites": [["Rb", "2a", 0.211, 0, 0.0012], ["Bi", "2a", 0.283, 0.2328, 0.4833], ["P", "2a", 0.1836, 0.7047, 0.3298], ["P", "2a", 0.2873, 0.4718, 0.2082], ["S", "2a", 0.0786, 0.2942, 0.7475], ["S", "2a", 0.0761, 0.2805, 0.2407], ["S", "2a", 0.1537, 0.5892, 0.5132], ["S", "2a", 0.3055, 0.5459, 0.0226], ["S", "2a", 0.4099, 0.8926, 0.3304], ["S", "2a", 0.4565, 0.89, 0.6881]], "relaxed_in": "r²SCAN+rVV10", "starting_structure": "a guess, made by putting other elements into another crystal's structure, and relaxing or resizing it with learned potentials"}, "ground_state": {"method": "r²SCAN+rVV10", "program": "dft", "energy_above_hull_meV_per_atom": 0, "magnetic_order": "none"}, "notes_on_the_results": {"notes": ["By Löwdin's projections, Bi's p orbital along the axis of Vzz holds 0.71 electrons, and the two across it 0.68 each on average. These counts move charge from anions to cations, so they compare only between sites with like neighbours, and to about 0.03 electron. In our tests an imbalance of under 0.2 electron followed the gradient poorly.", "Where the asymmetry is near 1, Vzz's sign and axis say little."]}, "run_times": {"this_property": ["r²SCAN+rVV10 single point with electric field gradients (20 atoms, 90 k-points, 800 eV cutoff): 79 s on 16 vCPUs (Intel Xeon).", "r²SCAN+rVV10 single point (20 atoms, 90 k-points): 15 s on 16 vCPUs (AMD EPYC).", "Together these used 25 vCPU-minutes."]}}